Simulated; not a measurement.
{"formula": "Y3AmS6", "space_group": "P2_1/m", "property": "electric field gradients and quadrupole couplings", "method": {"name": "r²SCAN", "program": "dft", "known_error": "In our tests on 74 crystals, none a known magnet or with a U, 83 quadrupole couplings lay typically 10% from the measured ones, but small ones can be far off, and in four salts with nearly degenerate d orbitals Fe's Mössbauer splittings were mostly 1.6 to 3 times too large."}, "notes": ["The gradients are for atoms at rest. Vzz is the tensor's principal value of largest size. A coupling is the size of eQVzz/h, for the isotope's tabulated quadrupole moment Q (Stone, IAEA, INDC(NDS)-0833, 2021). A site's number counts its element's sites in the structure's order.", "Spin–orbit coupling is left out, which can move the gradients at and beside Am. In our tests it moved some heavy elements' by next to nothing, and Bi's in Bi₂Se₃ by over half.", "The gradients are those of the magnetic state, whose order, uneven filling of the orbitals or slight distortion can give a site a gradient or an asymmetry that the structure's symmetry forbids. Where it makes a site's atoms differ, the largest is given. An NQR line leaves out the hyperfine field of that order, which would split it.", "The remaining notes are on the crystal's structure and ground state.", "Nearly all the compounds of Am from which the hull is built are copies of like elements' compounds, so a missing competing phase is likelier than usual.", "A partly filled 5f shell has several states in r²SCAN, and a calculation can end in one that is up to 0.1 eV per atom above the lowest, with another gap and another ranking of the magnetic orders. In our tests against measurement, r²SCAN bound trivalent americium too weakly, by about 0.8 eV for each Am atom, and tetravalent by 0.4. So it can make americium divalent where it really isn't.", "The ground state's moments on americium are the spins alone, without the orbital moments that spin–orbit coupling brings. In trivalent americium, the usual kind, the orbital moment cancels the spin, so americium may really have no moment.", "r²SCAN puts the filled 5f levels of americium too high and the empty ones too low, so the real gap may be much wider than r²SCAN's.", "r²SCAN can choose the wrong magnetic order, or give one to a crystal that really has none."], "caution": "Some of these results are doubtful; see the notes after them.", "values": {"sites": {"Y1": {"Vzz_1e21_V_per_m2": -3.19, "asymmetry": 0.84}, "Y2": {"Vzz_1e21_V_per_m2": 2.27, "asymmetry": 0.13}, "Y3": {"Vzz_1e21_V_per_m2": -4.59, "asymmetry": 0.01}, "Am": {"Vzz_1e21_V_per_m2": null}, "S1": {"Vzz_1e21_V_per_m2": 1.18, "asymmetry": 0.07, "Vzz_axis": "at 80° to its shortest bond (to Y)", "isotope": "33S", "quadrupole_coupling_size_MHz": 1.98, "highest_NQR_line_MHz": 0.993}, "S2": {"Vzz_1e21_V_per_m2": 0.86, "asymmetry": 0.32, "Vzz_axis": "at 47° to its shortest bond (to Y)", "isotope": "33S", "quadrupole_coupling_size_MHz": 1.44, "highest_NQR_line_MHz": 0.732}, "S3": {"Vzz_1e21_V_per_m2": -1.22, "asymmetry": 0.2, "Vzz_axis": "at 72° to its shortest bond (to Am)", "isotope": "33S", "quadrupole_coupling_size_MHz": 2.05, "highest_NQR_line_MHz": 1.03}, "S4": {"Vzz_1e21_V_per_m2": -3.36, "asymmetry": 0.18, "Vzz_axis": "towards a neighbouring Y", "isotope": "33S", "quadrupole_coupling_size_MHz": 5.64, "highest_NQR_line_MHz": 2.83}, "S5": {"Vzz_1e21_V_per_m2": 2.12, "asymmetry": 0.7, "Vzz_axis": "at 62° to its shortest bond (to Y)", "isotope": "33S", "quadrupole_coupling_size_MHz": 3.56, "highest_NQR_line_MHz": 1.92}, "S6": {"Vzz_1e21_V_per_m2": -2.52, "asymmetry": 0.34, "Vzz_axis": "along c", "isotope": "33S", "quadrupole_coupling_size_MHz": 4.22, "highest_NQR_line_MHz": 2.15}}}, "structure": {"cell": {"a": 11.097, "b": 3.98, "c": 11.282, "beta": 108.64}, "sites": [["Y", "2e", 0.0632, 0.25, 0.167], ["Y", "2e", 0.3402, 0.25, 0.9162], ["Y", "2e", 0.8205, 0.25, 0.4962], ["Am", "2e", 0.4518, 0.25, 0.3127], ["S", "2e", 0.0229, 0.25, 0.3879], ["S", "2e", 0.1027, 0.25, 0.9377], ["S", "2e", 0.3826, 0.25, 0.5398], ["S", "2e", 0.5816, 0.25, 0.9032], ["S", "2e", 0.6947, 0.25, 0.2486], ["S", "2e", 0.7598, 0.25, 0.7246]], "relaxed_in": "r²SCAN", "starting_structure": "a guess, made by putting other elements into another crystal's structure, with its cell estimated from like compounds, by learned potentials and a fit to DFT's volumes"}, "ground_state": {"method": "r²SCAN", "program": "dft", "energy_above_hull_meV_per_atom": 16, "magnetic_order": "ferromagnetic", "kind_of_order_is_decided_in_this_method": false}, "notes_on_the_results": {"notes": ["In 10²¹ V/m², Vzz comes out as +8.85 (asymmetry 0.69) at Am. That isn't given as a value, since the f shell may be partly filled, and this calculation can't be relied on for which of its orbitals are filled.", "By Löwdin's projections, S4's p orbital along the axis of Vzz holds 1.63 electrons, and the two across it 1.57 each on average; S5's p orbital along the axis of Vzz holds 1.57 electrons, and the two across it 1.61 each on average; S6's p orbital along the axis of Vzz holds 1.62 electrons, and the two across it 1.57 each on average. These counts move charge from anions to cations, so they compare only between sites with like neighbours, and to about 0.03 electron. In our tests an imbalance of under 0.2 electron followed the gradient poorly.", "Where the asymmetry is near 1, Vzz's sign and axis say little.", "The remaining notes are on the crystal's structure and ground state.", "The magnetic order is undecided, since the lowest states are too close to rank with confidence."]}, "run_times": {"this_property": ["r²SCAN single point with electric field gradients, 2 runs (20 atoms, spin-polarised): 79 s (192 k-points) and 4.0 min (400 k-points) on 16 vCPUs (Intel Xeon).", "r²SCAN single point (20 atoms, 320 k-points, spin-polarised): 2.7 min on 16 vCPUs (Intel Xeon).", "Together these used 2.2 vCPU-hours."]}}